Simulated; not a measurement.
{"formula": "Sr4Bi2O", "space_group": "I4/mmm", "property": "infrared spectrum", "method": {"name": "r²SCAN+rVV10, from the harmonic vibrations at Γ and the Born charges, with the response to a field in r²SCAN", "program": "dft", "known_error": "In our tests of r²SCAN on 200 measured infrared and Raman lines of 41 crystals, half of the frequencies were within 1.6% and nine in ten within 7%, soft ones worst, but no intensity was compared with a measurement."}, "notes": ["By symmetry, the optical modes are 2A1g + 2Eg, seen in Raman spectra alone; 3A2u + 4Eu, seen in infrared spectra alone; and B2u, seen in neither.", "The values leave out spin–orbit coupling.", "The remaining notes are on the crystal's structure and ground state.", "Without spin–orbit coupling, the gap in r²SCAN+rVV10 of a compound of Pb, Bi or Po can be far wider than the real one, as it is in PbTe and Bi₂Te₃.", "With spin–orbit coupling a gap in r²SCAN+rVV10 is usually too narrow, so it needn't be nearer the real one than the gap without."], "caution": "Some of these results are doubtful; see the notes after them.", "structure": {"cell": {"a": 5, "c": 17.447}, "sites": [["Sr", "4c", 0, 0.5, 0], ["Sr", "4e", 0, 0, 0.1669], ["Bi", "4e", 0, 0, 0.361], ["O", "2a", 0, 0, 0]], "relaxed_in": "r²SCAN+rVV10", "starting_structure": "a calculated one from the Open Quantum Materials Database"}, "values": {"infrared_active_lines": 7, "strongest_line_cm-1": null, "as_calculated_for_the_unstable_structure": {"strongest_line_cm-1": 289, "its_intensity_km_per_mol": 1561, "total_intensity_km_per_mol": 2899, "highest_polar_longitudinal_frequency_cm-1": 328, "lines": [{"frequency_cm-1": -34, "symmetry": "A2u (∥ c)", "relative_intensity": 24, "raman_active": false, "kinetic_energy": "Sr 56%, O 42%", "motion": "stretches Sr–O"}, {"frequency_cm-1": 86, "symmetry": "Eu (⊥ c)", "relative_intensity": 24, "raman_active": false, "kinetic_energy": "Sr 68%, Bi 32%"}, {"frequency_cm-1": 91, "symmetry": "Eu (⊥ c)", "relative_intensity": 5, "raman_active": false, "kinetic_energy": "Sr 84%"}, {"frequency_cm-1": 108, "symmetry": "A2u (∥ c)", "relative_intensity": 8, "raman_active": false, "kinetic_energy": "Sr 50%, Bi 45%"}, {"frequency_cm-1": 158, "symmetry": "Eu (⊥ c)", "relative_intensity": 7, "raman_active": false, "kinetic_energy": "Sr 97%"}, {"frequency_cm-1": 217, "symmetry": "A2u (∥ c)", "relative_intensity": 18, "raman_active": false, "kinetic_energy": "O 50%, Sr 49%", "motion": "stretches Sr–O"}, {"frequency_cm-1": 289, "symmetry": "Eu (⊥ c)", "relative_intensity": 100, "raman_active": false, "kinetic_energy": "O 94%", "motion": "stretches Sr–O"}], "all_absorbing_lines_cm-1": [-34, 86, 91, 108, 158, 217, 289], "their_relative_intensities": [24, 24, 5, 8, 7, 18, 100]}}, "ground_state": {"method": "r²SCAN+rVV10", "program": "dft", "energy_above_hull_meV_per_atom": 0, "magnetic_order": "none"}, "notes_on_the_results": {"notes": ["No line or strength counts as a value, since the structure is unstable.", "The Born charges, as means over directions and each element's atoms, are 2.31 for Sr, −3.01 for Bi and −3.23 for O.", "An imaginary frequency means that in r²SCAN+rVV10 the crystal would distort along that vibration. Moving the atoms along the vibration at 34i cm⁻¹ would lower the space group to I4mm.", "The lines are at their harmonic, transverse frequencies, and a negative one is imaginary. Stability away from Γ wasn't calculated. Only some are described one by one, mostly the strongest. Intensities are areas, averaged over directions and for a mole of the formula as it's written. A relative one has the largest as 100. Brackets give the direction of the field that is absorbed. Only the main shares of the kinetic energy are given. A line with no motion named may still stretch bonds."]}, "run_times": {"this_property": ["r²SCAN+rVV10 finite-difference Γ-point phonons with their ground state, 2 runs (7 atoms): 1.7 min (100 k-points) and 4.5 min (392 k-points) on 16 vCPUs.", "r²SCAN DFPT permittivity and Born charges with their ground state (7 atoms, 100 k-points, 240-point k-mesh for the field's response in a reduced basis): 64 s on 16 vCPUs (AMD EPYC).", "Together these used 1.9 vCPU-hours."]}}